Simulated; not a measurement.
{"formula": "CsTlAg2Cl4", "space_group": "I222", "property": "orbital make-up of the electronic states", "method": {"name": "r²SCAN+rVV10, with Löwdin's projections of the states", "program": "our DFT code", "known_error": "In our tests on 61 crystals, our DFT code and VASP agreed within 0.05 eV on a centre and 1 point on a share nine times in ten, but another choice of orbitals often changes a share by 10 to 60% of itself, and typically moves a centre by 0.1 eV, or by 0.3 for an early metal's d and 0.7 for a metal's p."}, "notes": ["Our DFT code projects the states on free atoms' orbitals, made orthogonal by Löwdin's method, and our own script averages over energy, so counts and shares are approximate.", "A shell's centre is the mean energy of the middle 80% of its filled states, over all its element's atoms, and its marks are the means around their 10% and 90% points. Its count includes its share of the bonds, so a formally empty shell has one too.", "Energies are from the valence-band top, and states are counted down to −12 eV, or −17 for Cs 5p, Tl 6s, Tl 6p and Cl 3p. A shell may have gaps between its marks, so its centre is a mean and needn't be a level. Weight in a distant band can pull a mark far out, and the centre too.", "The shares of the highest filled and the lowest empty state are means over any states that are degenerate with them. Those within 0.3 eV can differ, since a flatter band nearby can outweigh that state.", "The empty d shell of Cs isn't projected on, so the other atoms' shares take in part of that weight.", "These states are calculated without spin–orbit coupling, which would split Cs 5p and Tl 6p.", "The remaining notes are on the crystal's structure and ground state.", "r²SCAN+rVV10 puts Cu's and Ag's filled d levels too high, so such a compound's gap is typically 1 to 2 eV too narrow, and can close."], "caution": "Some of these results are doubtful; see the notes after them.", "structure": {"cell": {"a": 7.566, "b": 7.807, "c": 8.001}, "sites": [["Cs", "2a", 0, 0, 0], ["Tl", "2c", 0, 0, 0.5], ["Ag", "4j", 0, 0.5, 0.192], ["Cl", "8k", 0.2274, 0.2903, 0.7776]], "relaxed_in": "r²SCAN+rVV10", "starting_structure": "a calculated one from the Alexandria database"}, "values": {"filled_shells": {"Cs 5p": {"electrons_per_atom": 6.0, "centre_eV": -7.13, "lower_mark_eV": -7.3, "upper_mark_eV": -6.1}, "Tl 6s": {"electrons_per_atom": 1.9, "centre_eV": -3.94, "lower_mark_eV": -5.2, "upper_mark_eV": -1.1}, "Tl 6p": {"electrons_per_atom": 0.8, "centre_eV": null, "lower_mark_eV": null, "upper_mark_eV": -1.7}, "Ag 4d": {"electrons_per_atom": 9.8, "centre_eV": -2.74, "lower_mark_eV": -4.1, "upper_mark_eV": -1.3}, "Cl 3p": {"electrons_per_atom": 5.6, "centre_eV": -2.64, "lower_mark_eV": -4.6, "upper_mark_eV": -1.3}}, "shares_within_0.3_eV_of_the_valence_band_top_percent": {"Cl 3p": 45, "Ag 4d": 44, "the rest": 11}, "shares_within_0.3_eV_of_the_conduction_band_bottom_percent": {"Cl 3p": 20, "Ag 4d": 9, "Tl 6s": 1, "Tl 6p": 1, "the rest": 67}, "shares_of_the_highest_filled_state_percent": {"Cl 3p": 47, "Ag 4d": 44, "the rest": 9}, "shares_of_the_lowest_empty_state_percent": {"Cl 3p": 22, "Ag 4d": 12, "Tl 6s": 2, "the rest": 64}}, "ground_state": {"method": "r²SCAN+rVV10", "program": "our DFT code", "energy_above_hull_meV_per_atom": 56, "magnetic_order": "none"}, "notes_on_the_results": {"notes": ["Part of Tl 6p lies far down, among the s bands, which pull its lower mark down to −15.0 eV, and can pull its centre too, which comes out at −5.09 eV, so neither is given as a value.", "The highest energy at which Cs 5p holds most of the states is −6.90 eV, and the next band begins 1.35 eV above that.", "The rest of the states lies in shells that aren't named, such as most elements' outer s, or in no orbital, as between the atoms. At the conduction-band bottom it is so large that the named shells are a poor description. Most metals' empty p shells aren't projected on, so their neighbours' counts and shares take in part of that weight."]}, "run_times": {"this_property": ["Our DFT code, r²SCAN+rVV10 single point with density of states (8 atoms, 5×5×5 k-mesh, 10×10×10 k-mesh for the density of states): 18 s on 16 vCPUs (AMD EPYC)."]}}